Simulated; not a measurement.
{"series": "Ru(CO)2* → Ru(CO)* + CO* on CsCl-type RuSi(110)", "what_changes": "the layer that covers the face", "about": "These values are gathered from the members' own records, and the series may have further members that aren't given here. A pair of members is compared in the methods that have both. The methods disagree on it if two put it in opposite orders, each by more than any stated margin, and it's otherwise too close to tell if one is within that margin. Signs are counted likewise. A percentage is null where the mean size is within the margin. Agreement between methods doesn't show that they're right.", "quantities": [{"quantity": "the top above the reactants, in eV", "methods_and_checks": ["Plane-wave PAW DFT. rev-vdW-DF2 made the structures and vibrations, from starts that learned potentials proposed, and r²SCAN+rVV10, optB88-vdW and RPBE are single points on those structures. optB88-vdW is close kin to rev-vdW-DF2, so their agreement shows little. RPBE has no dispersion, so it binds large fragments too weakly, to the slab and to each other. A star marks what is adsorbed. Energies are electronic, with no zero-point energy unless they say so. PET-MAD ran with D3 dispersion. A covered cell keeps its whole layer, and no barrier to getting through that is counted. Against 15 barriers of small molecules on Ru, Rh, Ir and NiAl, derived from measurements (three are those of functionals that match molecular beams, one of them RPBE), the mean absolute error was 0.41 eV (46% of the mean size) in rev-vdW-DF2, 0.50 (55%) in r²SCAN+rVV10, 0.35 (39%) in optB88-vdW and 0.16 (18%) in RPBE. On average rev-vdW-DF2 put the 7 from the gas 0.56 eV (77%) too low, the 5 splittings on the surface 0.29 eV (31%) too low and the 3 recombinations 0.28 eV (22%) too high. In rev-vdW-DF2, 29 differences between them of over 0.2 eV (0.87 on average) were 58% off, and 86% had the right sign. So rev-vdW-DF2 missed our pass mark (0.2 eV and 25%, with differences under 50% off and 85% right in sign). RPBE met it. Trends between faces are barely tested. No measured case had a halogen, a precursor or a large ligand, or was on Mo or a silicide. That check is of clean faces. Among spectators only two values were checked, water's binding among O on Ru and CO's barrier to burning among O on Rh (with 0.44 of a layer, against the measured 0.5), and the mean absolute error was 0.18 eV (20% of the mean size) in rev-vdW-DF2, 0.33 (37%) in r²SCAN+rVV10, 0.18 (21%) in optB88-vdW and 0.27 (30%) in RPBE. These are too few for a pass."], "members": [{"member": "none", "rev-vdW-DF2": 0.69, "r²SCAN+rVV10": 0.71, "optB88-vdW": 0.7, "RPBE": 0.77}, {"member": "SiCl*, 8 in the cell, or 8.2 a nm²", "note": "In DFT a rough band between a minimum of the reactants and one of the products showed no saddle above both, so the top is the highest minimum on it. Its own record lists doubts. ", "rev-vdW-DF2": 0.73, "r²SCAN+rVV10": 0.54, "optB88-vdW": 1.04, "RPBE": 0.69}], "agreement": {"margin": 0.05, "all methods but RPBE": {"on_each_member's_sign": {"agree": 2, "disagree": 0}, "on_each_pair's_order": {"agree": 0, "disagree": 1}}, "all methods": {"on_each_member's_sign": {"agree": 2, "disagree": 0}, "on_each_pair's_order": {"agree": 0, "disagree": 1}}, "r²SCAN+rVV10 against rev-vdW-DF2": {"on_each_member's_sign": {"agree": 2, "disagree": 0}, "on_each_pair's_order": {"agree": 0, "disagree": 0, "too_close_to_tell": 1}, "mean_difference": -0.085, "mean_absolute_difference_as_percent_of_the_mean_size": 14.8, "mean_absolute_difference_in_changes_between_members_as_percent_of_their_mean_size": null}, "optB88-vdW against rev-vdW-DF2": {"on_each_member's_sign": {"agree": 2, "disagree": 0}, "on_each_pair's_order": {"agree": 0, "disagree": 0, "too_close_to_tell": 1}, "mean_difference": 0.16, "mean_absolute_difference_as_percent_of_the_mean_size": 22.5, "mean_absolute_difference_in_changes_between_members_as_percent_of_their_mean_size": null}, "RPBE against rev-vdW-DF2": {"on_each_member's_sign": {"agree": 2, "disagree": 0}, "on_each_pair's_order": {"agree": 0, "disagree": 0, "too_close_to_tell": 1}, "mean_difference": 0.02, "mean_absolute_difference_as_percent_of_the_mean_size": 8.5, "mean_absolute_difference_in_changes_between_members_as_percent_of_their_mean_size": null}}}]}